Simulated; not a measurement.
{"host": "amorphous Ni₆₀Nb₄₀", "what": "The cells of an amorphous conductor, as hosts for diffusing guests.", "lab_check": "Only four hosts' densities were compared with measured ones, and with no pass mark. The main method's was 3% under that of Ta–Si–N (from Pokela et al.'s atomic density, 1991), 7% over that of Ni–P (Ogi et al., 2002), 0.2% under that of CuZr (as quoted in arXiv:2508.11989), and 3% under that of Pd₄Si (as quoted by Rodríguez et al., 2022).", "method": "Plane-wave PAW r²SCAN, with a Gaussian smearing of 0.1 eV. The lattices and values are on a shifted 2×2×2 mesh, and the atoms were last relaxed at the one k-point (¼, ¼, ¼). PBEsol's and RPBE's densities only scale those cells to the same pressure. The states at the Fermi level are a mean over 0.5 eV, of both spins. Neighbours lie within 0.45 Å of the sum of the two covalent radii.", "cells": "3 periodic cells with no surface, chosen from four or five for a low energy and no strong Bragg peak, though so small a cell can be partly ordered or demixed. Learned potentials quenched them from the melt (NEP89, under 1 GPa, at about 1, 2 and 6 K/ps). The learned PET-MAD-S 1.6 annealed each briefly and kept whichever of 580 or more local disturbances, swaps of unlike atoms among them, lowered it, and r²SCAN relaxed it to about zero stress. Such a glass can still settle further, and a deposited film can be more porous, less pure or crystalline.", "atoms_in_a_cell": {"Nb": 40, "Ni": 60}, "in_r²SCAN_without_spin": {"density_g_cm3": 8.9, "one_cell's_rough_bulk_modulus_GPa": 210, "states_at_the_Fermi_level_per_eV_and_atom": 0.9, "mean_Bader_charges_e": {"Nb": 0.94, "Ni": -0.62}}, "density_g_cm3": {"r²SCAN": 8.9, "PBEsol": 9.04, "RPBE": 8.51}, "neighbours_in_r²SCAN": {"Nb around Nb": {"count": 5.8, "mean_Å": 3.1}, "Ni around Nb": {"count": 8.88, "mean_Å": 2.71}, "Nb around Ni": {"count": 5.92, "mean_Å": 2.71}, "Ni around Ni": {"count": 5.44, "mean_Å": 2.53}}, "cells_in_r²SCAN_Å": [{"lattice": [[11.068, -0.139, -0.035], [-0.138, 11.052, 0.004], [-0.035, 0.004, 11.033]], "atoms": "Nb 7.42 1.29 0.63; Nb 9.60 0.33 2.61; Nb 1.52 2.07 10.38; Nb 4.02 -0.02 3.60; Nb 3.91 6.79 9.16; Nb 9.17 8.35 0.99; Nb 9.73 4.52 1.46; Nb 5.18 7.87 6.85; Nb 2.36 10.72 0.98; Nb 8.30 6.91 6.83; Nb 3.91 0.01 7.34; Nb 4.50 4.25 4.47; Nb 9.36 10.26 5.05; Nb 6.49 7.07 4.20; Nb 9.46 7.18 4.46; Nb 4.69 8.83 0.68; Nb 5.29 5.80 0.14; Nb 1.48 7.30 3.86; Nb 8.89 9.73 7.80; Nb 5.51 3.05 7.16; Nb 0.01 3.43 6.01; Nb 6.74 5.56 8.53; Nb 1.21 10.37 3.67; Nb 8.41 3.60 7.03; Nb 6.87 0.37 3.56; Nb 2.31 6.63 0.83; Nb 1.97 4.35 8.18; Nb 2.08 7.02 6.80; Nb 1.37 3.93 1.69; Nb 2.09 2.66 4.02; Nb 7.18 0.76 6.31; Nb 10.04 5.49 8.71; Nb 6.76 8.20 9.74; Nb 7.02 4.12 0.94; Nb 0.15 9.14 9.81; Nb 8.23 1.39 8.88; Nb 4.63 2.55 10.99; Nb 8.81 4.50 4.40; Nb 10.06 1.91 0.22; Nb 0.65 10.51 6.92; Ni 2.52 8.68 10.42; Ni 7.97 8.93 3.25; Ni 0.97 8.65 1.38; Ni 5.16 0.26 1.36; Ni 4.54 6.67 2.49; Ni 2.45 0.77 5.56; Ni 1.84 10.97 9.26; Ni 5.60 2.42 2.63; Ni 10.71 6.67 10.91; Ni 10.81 7.78 7.66; Ni 3.17 8.73 2.80; Ni 2.77 4.50 10.61; Ni 4.52 4.32 9.04; Ni 8.81 3.83 10.04; Ni 8.12 6.15 10.87; Ni 8.10 2.61 2.71; Ni 9.10 7.74 9.37; Ni 3.88 6.88 4.88; Ni 9.90 1.12 6.98; Ni 10.69 0.38 9.15; Ni 6.62 3.22 9.57; Ni 5.56 9.11 3.04; Ni 0.33 4.45 10.48; Ni 1.35 6.58 9.31; Ni 7.14 9.91 1.28; Ni 10.50 2.73 3.11; Ni 8.98 1.84 4.86; Ni 3.30 1.90 1.96; Ni 5.20 10.04 5.46; Ni 5.67 1.15 8.72; Ni 2.76 9.27 5.52; Ni 2.07 4.99 5.52; Ni 6.80 2.94 4.84; Ni 0.95 1.40 2.01; Ni 4.17 5.38 6.85; Ni 8.70 10.30 10.41; Ni 4.14 4.28 1.77; Ni 6.52 4.75 3.22; Ni 6.23 10.57 10.21; Ni 2.64 5.32 3.22; Ni 10.82 5.81 6.16; Ni 0.27 8.54 5.52; Ni 0.29 5.00 3.90; Ni 6.66 7.50 1.42; Ni 4.79 1.64 5.13; Ni 4.05 0.17 10.21; Ni 3.11 2.96 6.42; Ni 3.42 2.13 8.73; Ni 10.42 8.89 3.06; Ni 8.32 6.28 2.42; Ni 6.52 5.21 5.89; Ni 10.59 2.86 8.65; Ni 10.91 10.62 0.57; Ni 4.48 9.22 9.07; Ni 10.80 6.58 2.22; Ni 7.31 9.05 5.69; Ni 6.34 9.99 7.83; Ni 1.30 1.77 7.65; Ni 2.34 8.92 8.09; Ni 0.17 1.17 4.83"}, {"lattice": [[11.093, 0.104, -0.128], [0.103, 10.826, 0.106], [-0.129, 0.105, 11.209]], "atoms": "Nb 2.23 9.20 6.04; Nb 4.77 1.88 9.51; Nb 0.16 8.26 7.89; Nb 9.97 6.72 5.81; Nb 10.81 8.07 0.88; Nb 6.43 4.14 8.80; Nb 4.17 9.49 2.12; Nb 3.12 1.41 0.93; Nb 5.64 1.23 1.29; Nb 4.51 10.16 10.63; Nb 8.47 1.11 1.41; Nb 2.31 9.26 9.19; Nb 4.37 5.66 1.58; Nb 0.11 4.47 4.69; Nb 1.10 5.03 7.64; Nb 3.12 7.26 3.85; Nb 2.82 1.23 5.66; Nb 6.46 6.92 5.41; Nb 8.18 4.60 4.89; Nb 3.10 4.11 5.61; Nb 1.71 2.36 3.34; Nb 10.96 10.50 9.88; Nb 11.11 4.68 1.84; Nb 8.27 8.18 7.45; Nb 9.80 1.43 7.29; Nb 7.60 0.62 6.21; Nb 0.23 10.70 2.30; Nb 0.55 4.83 10.53; Nb 0.51 1.85 0.48; Nb 0.45 2.48 8.89; Nb 11.01 9.01 4.14; Nb 4.68 8.79 7.42; Nb 6.45 7.81 2.81; Nb 6.80 8.69 9.81; Nb 7.43 5.18 0.62; Nb 3.93 4.84 8.43; Nb 6.73 10.53 3.72; Nb 5.58 2.73 4.57; Nb 9.07 6.73 3.02; Nb 9.03 3.89 9.21; Ni 4.86 3.61 0.13; Ni 8.19 7.68 0.69; Ni 5.67 4.70 6.33; Ni 4.73 5.37 4.13; Ni 7.75 2.09 3.76; Ni 7.95 5.59 7.21; Ni 4.19 0.83 3.45; Ni 1.05 0.21 7.47; Ni 2.23 0.92 9.70; Ni 2.74 2.62 7.82; Ni 7.77 6.39 9.55; Ni 6.76 5.41 3.06; Ni 0.80 2.62 6.27; Ni 5.06 0.31 5.72; Ni 6.81 9.73 1.18; Ni 8.94 9.34 2.38; Ni 1.47 6.78 5.78; Ni 0.56 6.65 3.42; Ni 10.28 2.27 2.82; Ni 9.19 1.48 10.10; Ni 6.85 0.41 10.35; Ni 7.37 1.78 8.57; Ni 3.11 7.97 0.28; Ni 10.05 9.94 6.36; Ni 2.36 10.32 3.76; Ni 0.83 7.25 10.15; Ni 8.74 4.09 2.60; Ni 6.54 3.32 2.04; Ni 3.60 0.25 7.81; Ni 5.92 6.66 7.99; Ni 5.54 7.76 0.53; Ni 2.51 7.06 8.00; Ni 1.75 8.54 2.28; Ni 0.38 0.55 4.98; Ni 9.57 6.06 11.05; Ni 9.65 2.48 5.07; Ni 9.93 4.17 6.85; Ni 2.57 3.31 10.12; Ni 9.07 9.92 0.05; Ni 6.10 10.68 8.19; Ni 2.92 5.77 10.53; Ni 9.53 8.18 9.75; Ni 4.58 9.07 4.66; Ni 10.00 6.18 8.50; Ni 7.08 2.83 10.91; Ni 3.99 6.58 6.19; Ni 6.59 9.30 5.98; Ni 9.49 3.37 0.40; Ni 1.94 10.06 0.42; Ni 2.36 4.91 3.31; Ni 4.28 7.64 9.55; Ni 2.38 3.91 1.11; Ni 7.58 3.10 6.62; Ni 9.22 0.25 3.98; Ni 5.45 5.88 10.36; Ni 5.21 2.33 7.08; Ni 8.50 8.74 4.70; Ni 8.64 10.34 8.72; Ni 1.80 6.31 1.35; Ni 4.14 3.28 2.69"}, {"lattice": [[10.829, 0.328, -0.293], [0.329, 11.17, 0.206], [-0.294, 0.207, 11.216]], "atoms": "Nb 10.63 4.61 0.99; Nb 4.97 6.04 2.77; Nb 1.81 5.61 10.73; Nb 9.18 2.18 10.48; Nb 8.97 8.87 9.70; Nb 4.87 2.64 7.78; Nb 5.24 9.10 6.39; Nb 2.15 2.33 8.11; Nb 2.71 0.82 0.03; Nb 7.74 7.48 2.28; Nb 1.04 8.85 1.95; Nb 10.28 5.23 3.99; Nb 5.70 3.67 10.40; Nb 7.03 1.39 0.93; Nb 1.03 10.88 7.81; Nb 2.87 10.01 5.33; Nb 4.47 7.46 10.40; Nb 0.50 1.37 1.63; Nb 5.50 3.84 5.03; Nb 5.59 10.23 3.61; Nb 7.09 7.27 6.41; Nb 3.00 1.24 3.07; Nb 1.97 5.68 2.38; Nb 10.21 2.78 7.66; Nb 6.41 3.84 2.16; Nb 5.68 0.83 5.54; Nb 5.76 10.35 10.52; Nb 0.21 6.03 6.84; Nb 0.85 7.64 4.63; Nb 6.96 6.21 9.36; Nb 7.11 1.15 8.60; Nb 9.72 8.97 6.67; Nb 8.71 0.65 5.90; Nb 9.82 5.16 9.33; Nb 3.59 7.93 3.74; Nb 0.91 1.41 5.35; Nb 1.52 9.03 10.07; Nb 9.44 9.69 3.56; Nb 8.45 4.94 6.56; Nb 2.61 5.26 4.90; Ni 9.65 11.17 8.71; Ni 6.25 7.89 4.11; Ni 7.59 2.69 4.14; Ni 5.96 4.87 7.37; Ni 1.04 3.72 6.17; Ni 1.42 4.64 8.54; Ni 4.21 5.21 9.33; Ni 6.27 8.62 8.77; Ni 8.86 7.11 8.06; Ni 5.31 11.00 8.16; Ni 9.40 8.91 0.96; Ni 3.07 7.43 6.25; Ni 3.67 9.01 8.43; Ni 3.80 9.53 0.10; Ni 0.65 3.12 10.45; Ni 3.46 4.77 7.08; Ni 0.50 0.80 9.76; Ni 1.20 10.65 3.49; Ni 4.87 6.91 7.81; Ni 7.45 0.41 3.37; Ni 7.71 3.68 8.78; Ni 3.80 3.74 3.08; Ni 8.99 7.39 4.66; Ni 5.34 8.51 1.68; Ni 0.41 6.98 0.36; Ni 5.02 6.27 5.41; Ni 5.18 11.26 1.42; Ni 9.62 11.35 1.72; Ni 7.36 10.01 1.66; Ni 3.18 0.55 6.63; Ni 7.63 9.67 5.20; Ni 2.56 6.86 8.58; Ni 9.60 3.11 5.18; Ni 6.56 5.89 0.61; Ni 7.37 2.71 6.61; Ni 3.16 11.13 9.25; Ni 9.01 2.73 2.03; Ni 10.27 7.13 2.34; Ni 6.89 8.32 11.15; Ni 3.27 10.08 2.34; Ni 4.23 4.88 0.68; Ni 0.24 7.14 9.12; Ni 9.78 1.17 3.66; Ni 1.37 8.53 7.30; Ni 0.30 10.11 5.55; Ni 8.51 5.18 2.17; Ni 1.34 3.27 3.58; Ni 7.61 10.15 7.56; Ni 5.42 1.77 3.18; Ni 2.26 3.27 1.25; Ni 3.25 2.69 5.44; Ni 4.64 1.46 10.02; Ni 7.28 5.50 4.26; Ni 8.23 11.03 10.87; Ni 10.60 10.71 11.00; Ni 3.07 3.36 10.20; Ni 4.52 2.44 1.00; Ni 8.25 4.11 0.00; Ni 3.05 7.45 1.03; Ni 9.00 6.49 0.12"}], "run_times": ["r²SCAN relaxations of a host's cell, and its pressures in PBEsol and RPBE, in the DFT code, 4 runs (100 atoms): 496 to 764 s each on 16 vCPUs (AMD EPYC).", "a search for open vacancies on the learned potential PET-MAD-S 1.6, 3 runs (100 atoms): 1,741 to 2,469 s each on 16 vCPUs (AMD EPYC, Intel Xeon).", "a search for paths on the learned potential PET-MAD-S 1.6, 3 runs (99 atoms): 1,974 to 2,775 s each on 4 vCPUs (AMD EPYC).", "r²SCAN relaxations and elastic bands in the DFT code, for a hop into a vacancy, 10 runs (99 atoms): 26 to 67 s each on one H200.", "r²SCAN relaxations and elastic bands in the DFT code, for a hop into a vacancy, 2 runs (99 atoms): 50 to 76 s each on one H100.", "searches for lower electronic states, and single points in r²SCAN, PBEsol and RPBE, in the DFT code, 3 runs (100 atoms): 40 to 52 s each on one H200.", "r²SCAN relaxations at two volumes in the DFT code (100 atoms): 16 s on one H100."]}